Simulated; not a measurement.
{"material": "Immm CsS(010) on P2₁/c Ba₂Bi₂O₅(10-1)", "family": "junctions of semiconductors and insulators", "design": {"substrate": "Ba2Bi2O5", "film": "CsS", "fit": 1}, "method": "One abrupt interface between two stoichiometric slabs in vacuum, at 0 K, with the film strained to the substrate. Indices are on the axes of each space group's standard setting. Each crystal was relaxed beforehand in r²SCAN+rVV10 in VASP. The learned potential PET-MAD ranked its faces and endings, and with D3 chose the arrangement, and but for magnetic metals and some other magnets set the film's thinning and inner displacements and each slab's far face, which DFT holds as they are. r²SCAN+rVV10 in our DFT code (PAW, 480 eV, dipole correction) relaxed up to 6 Å on each side of the interface, and the same atoms of each slab alone, for up to three pairs of endings. The values are those of the pair with the highest work of separation less the cost of its two cuts, which is the potential's less what the bare slabs gain in DFT. Band edges are those of the unstrained bulk crystals in HSE06, plus any spin–orbit shift from r²SCAN in VASP, lined up by the atoms' potentials in each slab's middle, and followed to the interface along any field there.", "check_against_measurements": {"summary": "The valence offsets were compared with published measurements on 103 pairs, whatever face was measured, and the conduction offsets on 40, many of them derived from measured gaps. They were 0.91 and 0.93 eV off (root mean square). Half of the valence offsets were within 0.38 eV, but 19 missed by over 1 eV, and the worst by 3.9 eV. Sorted afterwards, those with a face that is said to be made neutral by a partly filled plane, or with a warning of a field, did no better than predicting no change, and those with a gap of over 6 eV were about 1.2 eV off. The work and the dipole are unchecked. About a fifth of the library was added after this comparison: most of its magnets, ordered alloys and semimetals, every crystal of over 24 atoms, and those with Pr, Nd or a noble gas.", "properties": {"valence offset": {"bar": "missed, with a mean error in a change of 0.92 eV, against a bar of 0.35 and 1.76 for predicting no change", "least_change_taken_as_resolved": "0.95 eV"}, "conduction offset": {"bar": "missed, with a mean error in a change of 0.70 eV, against a bar of 0.35 and 1.42 for predicting no change", "least_change_taken_as_resolved": "0.95 eV"}}}, "known_limit": "Our DFT code often warns that a k-mesh, which is shifted off Γ, lacks the crystal's symmetry. For 107 bulk crystals with that warning, the HSE06 gaps were within 0.1 eV of VASP's. Its effect on the slabs is untested.", "warnings": ["Nothing tests how far the two crystals would react in time, or whether this interface could be grown. Other faces, endings or oxygen contents can give very different values."], "caution": "Some of these results are doubtful; see the notes after them.", "substrate": {"formula": "Ba2Bi2O5", "space_group": "P2_1/c", "lattice_lengths_A": [7.339, 7.543, 6.07], "face": "(10-1)", "cells_in_the_ending": 1, "outer_planes_before_relaxing": "BaBiO, O at 0.4 Å, O at 0.8 Å, BiO at 1.2 Å", "on_the_relaxed_bare_face": "each element's outermost atom lies at a depth of 0.0 Å for Ba, 0.1 Å for O and 0.2 Å for Bi", "hse06_gap_eV": 2.73, "r2scan_rvv10_gap_without_spin_orbit_coupling_eV": 2.18, "spin_orbit_coupling_included": true, "bare_ionisation_energy_eV": 4.57, "bare_electron_affinity_eV": 1.84}, "film": {"formula": "CsS", "space_group": "Immm", "lattice_lengths_A": [5.132, 7.331, 8.886], "face": "(010)", "cells_in_the_ending": 1, "outer_planes_before_relaxing": "S, Cs₂ at 1.1 Å, S at 2.1 Å", "on_the_relaxed_bare_face": "each element's outermost atom lies at a depth of 0.0 Å for S and 1.0 Å for Cs", "note": "The lattice lengths are the unstrained crystal's, and the bare levels the strained film's.", "hse06_gap_eV": 2.7, "r2scan_rvv10_gap_without_spin_orbit_coupling_eV": 1.91, "spin_orbit_coupling_included": true, "bare_ionisation_energy_eV": 4.12, "bare_electron_affinity_eV": 1.42}, "fit": "3 cells of CsS(010) on 2 of Ba₂Bi₂O₅(10-1), with [001] along [101], in 130.0 Å² and 204 atoms; the film is strained by −2.0% and −3.0% in the plane and +2.6% along its normal", "values": {"valence_offset_eV": 1.13, "conduction_offset_eV": 1.1, "work_of_separation_J_per_m2": 0.38, "shortest_distance_across_A": 2.81, "interface_dipole_eV": 0.68, "alignment": "staggered (type II), with the lower conduction edge in Ba₂Bi₂O₅ and the higher valence edge in CsS"}, "standard_errors": {}, "definitions": {"valence_offset_eV": "The film's valence edge less the substrate's.", "conduction_offset_eV": "The film's conduction edge less the substrate's.", "work_of_separation_J_per_m2": "The energy to part the interface into two relaxed slabs, with the film still strained.", "shortest_distance_across_A": "The shortest distance between an atom of the substrate and one of the film.", "interface_dipole_eV": "How far joining raises the film's levels against the substrate's, from where a common vacuum level puts them."}, "search": ["the learned potential PET-MAD, with D3's dispersion, relaxed 32 placings, and has a work of separation of 0.40 J/m² for this one", "Ba₂Bi₂O₅ ends, before relaxing and in one cell of its face, in BaBiO, O at 0.4 Å, O at 0.8 Å, BiO at 1.2 Å", "CsS ends, before relaxing and in one cell of its face, in S, Cs₂ at 1.1 Å, S at 2.1 Å"], "other_endings": [], "bonding": "shortest distance across 2.81 Å (S–O, the film's atom first); contacts within 1.17 times their covalent radii and 0.7 Å of both atoms' shortest: S–Ba 3.1 per nm² at 3.10–3.27 Å, Cs–O 3.8 per nm² at 3.18–3.52 Å, Cs–Bi 3.1 per nm² at 3.64–3.92 Å, Cs–Ba 0.8 per nm² at 3.68 Å", "structure": {"cell_A": [[0.0, 8.62, 0.0], [-15.085, 0.0, 0.0], [0.0, 0.0, 51.2]], "symbols": "O Ba Bi O O O Bi Ba O O Ba Bi O O O Bi Ba O O Ba Bi O O O Bi Ba O O Ba Bi O O O Bi Ba O O Ba Bi O O O Bi Ba O O Ba Bi O O O Bi Ba O O Ba Bi O O O Bi Ba O O Ba Bi O O O Bi Ba O O Ba Bi O O O Bi Ba O O Ba Bi O O O Bi Ba O O Ba Bi O O O Bi Ba O O Ba Bi O O O Bi Ba O O Ba Bi O O O Bi Ba O O Ba Bi O O O Bi Ba O O Ba Bi O O O Bi Ba O O Ba Bi O O O Bi Ba O S Cs Cs S S Cs Cs S S Cs Cs S S Cs Cs S S Cs Cs S S Cs Cs S S Cs Cs S S Cs Cs S S Cs Cs S S Cs Cs S S Cs Cs S S Cs Cs S S Cs Cs S S Cs Cs S S Cs Cs S", "substrate_atoms": 144, "positions_from_the_learned_potential_A": [[-6.08, 0.68, 6.78], [-6.88, 6.76, 6.66], [-5.06, 2.46, 6.89], [-4.56, 6.43, 7.18], [-7.22, 4.0, 7.28], [-3.28, 1.75, 7.75], [-2.95, 5.37, 7.81], [-0.78, 1.45, 8.01], [-1.68, 7.02, 7.99], [-5.55, 2.58, 9.02], [-4.36, 8.35, 8.97], [-6.71, 4.32, 9.32], [-6.91, 8.16, 9.48], [-3.62, 5.55, 9.81], [-0.7, 3.18, 10.12], [-0.92, 7.07, 10.3], [-3.23, 2.9, 10.55], [-2.04, 0.2, 10.58], [-5.77, 4.08, 11.62], [-6.96, 1.34, 11.66], [-4.69, 5.86, 11.89], [-4.44, 1.11, 12.04], [-7.54, 7.27, 12.38], [-3.11, 4.82, 12.71], [-2.85, 0.07, 12.86], [-0.58, 4.58, 13.09], [-1.77, 1.85, 13.13], [-5.54, 5.74, 14.16], [-4.35, 3.0, 14.2], [-6.62, 7.52, 14.43], [-6.88, 2.77, 14.58], [-3.77, 0.31, 14.92], [-0.66, 6.48, 15.25], [-0.92, 1.73, 15.4], [-3.19, 6.24, 15.63], [-2.0, 3.51, 15.67], [-5.77, 7.4, 16.7], [-6.96, 4.66, 16.74], [-4.69, 0.56, 16.97], [-4.44, 4.43, 17.12], [-7.54, 1.97, 17.46], [-3.11, 8.14, 17.79], [-2.85, 3.39, 17.94], [-0.58, 7.9, 18.17], [-1.77, 5.17, 18.21], [-5.54, 0.44, 19.24], [-4.35, 6.33, 19.28], [-6.62, 2.22, 19.51], [-6.88, 6.09, 19.66], [-3.77, 3.64, 20.0], [-0.66, 1.18, 20.33], [-0.92, 5.05, 20.48], [-3.18, 0.93, 20.72], [-1.97, 6.84, 20.72], [-5.8, 2.09, 21.8], [-6.94, 7.96, 21.74], [-4.64, 3.83, 22.07], [-4.44, 7.74, 22.24], [-7.18, 5.35, 22.44], [-3.11, 2.66, 22.81], [-2.91, 6.6, 23.02], [-0.63, 2.56, 23.47], [-1.71, 8.33, 23.33], [-5.39, 3.86, 24.42], [-4.56, 0.94, 24.32], [-6.71, 5.49, 24.51], [-7.04, 0.7, 24.91], [-3.42, 7.01, 25.07], [-0.78, 4.44, 25.4], [-1.4, 8.36, 25.49], [-3.16, 4.31, 25.94], [-2.38, 1.53, 25.7], [-13.63, 0.68, 6.78], [-14.43, 6.76, 6.66], [-12.61, 2.46, 6.89], [-12.11, 6.43, 7.18], [-14.77, 4.0, 7.28], [-10.82, 1.75, 7.75], [-10.5, 5.37, 7.81], [-8.33, 1.45, 8.01], [-9.22, 7.02, 7.99], [-13.09, 2.58, 9.02], [-11.9, 8.35, 8.97], [-14.25, 4.32, 9.32], [-14.46, 8.16, 9.48], [-11.16, 5.55, 9.81], [-8.25, 3.18, 10.12], [-8.46, 7.07, 10.3], [-10.78, 2.9, 10.55], [-9.58, 0.2, 10.58], [-13.32, 4.08, 11.62], [-14.5, 1.34, 11.66], [-12.24, 5.86, 11.89], [-11.98, 1.11, 12.04], [0.0, 7.27, 12.38], [-10.65, 4.82, 12.71], [-10.39, 0.07, 12.86], [-8.12, 4.58, 13.09], [-9.31, 1.85, 13.13], [-13.08, 5.74, 14.16], [-11.9, 3.0, 14.2], [-14.16, 7.52, 14.43], [-14.42, 2.77, 14.58], [-11.31, 0.31, 14.92], [-8.21, 6.48, 15.25], [-8.47, 1.73, 15.4], [-10.73, 6.24, 15.63], [-9.54, 3.51, 15.67], [-13.32, 7.4, 16.7], [-14.5, 4.66, 16.74], [-12.24, 0.56, 16.97], [-11.98, 4.43, 17.12], [0.0, 1.97, 17.46], [-10.65, 8.14, 17.79], [-10.39, 3.39, 17.94], [-8.12, 7.9, 18.17], [-9.31, 5.17, 18.21], [-13.08, 0.44, 19.24], [-11.9, 6.33, 19.28], [-14.16, 2.22, 19.51], [-14.42, 6.09, 19.66], [-11.31, 3.64, 20.0], [-8.21, 1.18, 20.33], [-8.47, 5.05, 20.48], [-10.75, 0.94, 20.73], [-9.5, 6.84, 20.75], [-13.38, 2.08, 21.8], [-14.53, 8.0, 21.81], [-12.26, 3.83, 22.08], [-11.98, 7.76, 22.28], [-15.06, 5.39, 22.66], [-10.71, 2.71, 22.9], [-10.44, 6.64, 23.08], [-8.11, 2.46, 23.27], [-9.18, 8.34, 23.38], [-13.09, 3.82, 24.31], [-12.17, 0.85, 24.4], [-14.29, 5.51, 24.65], [-14.64, 0.61, 24.84], [-10.98, 7.04, 25.11], [-8.41, 4.44, 24.8], [-8.85, 8.44, 25.54], [-10.67, 4.1, 25.55], [-10.01, 1.5, 25.84], [-3.35, 4.6, 44.54], [-0.83, 6.62, 43.58], [-0.83, 2.57, 43.59], [-3.35, 4.59, 42.42], [-0.84, 0.29, 40.9], [-3.35, 2.38, 39.8], [-3.35, 6.82, 39.8], [-0.84, 0.29, 38.79], [-3.36, 4.6, 37.13], [-0.84, 6.69, 36.08], [-0.84, 2.51, 36.08], [-3.36, 4.6, 35.02], [-0.84, 0.29, 33.37], [-3.29, 2.36, 32.29], [-3.43, 6.74, 32.08], [-0.81, 0.2, 31.25], [-2.69, 3.82, 29.21], [-0.5, 6.35, 28.68], [-0.13, 2.17, 27.89], [-3.79, 5.54, 28.77], [-8.38, 4.6, 44.54], [-5.86, 6.62, 43.58], [-5.86, 2.57, 43.59], [-8.38, 4.59, 42.42], [-5.87, 0.29, 40.9], [-8.38, 2.38, 39.8], [-8.38, 6.82, 39.8], [-5.87, 0.29, 38.79], [-8.38, 4.6, 37.13], [-5.87, 6.69, 36.08], [-5.87, 2.51, 36.08], [-8.38, 4.6, 35.02], [-5.87, 0.29, 33.37], [-8.42, 2.46, 32.36], [-8.37, 6.88, 32.42], [-5.93, 0.42, 31.26], [-8.22, 5.04, 29.75], [-6.22, 7.44, 28.23], [-5.9, 2.85, 28.62], [-8.29, 4.9, 27.64], [-13.41, 4.6, 44.54], [-10.89, 6.62, 43.58], [-10.89, 2.57, 43.59], [-13.41, 4.59, 42.42], [-10.9, 0.29, 40.9], [-13.41, 2.38, 39.8], [-13.41, 6.82, 39.8], [-10.9, 0.29, 38.79], [-13.41, 4.6, 37.13], [-10.9, 6.69, 36.08], [-10.9, 2.51, 36.08], [-13.41, 4.6, 35.02], [-10.9, 0.29, 33.37], [-13.45, 2.35, 32.31], [-13.37, 6.8, 32.36], [-10.89, 0.27, 31.27], [-12.95, 4.53, 29.77], [-10.88, 6.99, 28.42], [-10.32, 2.5, 28.86], [-12.89, 4.47, 27.68]], "relaxed_positions_A": [[-6.08, 0.68, 6.78], [-6.88, 6.76, 6.66], [-5.06, 2.46, 6.89], [-4.56, 6.43, 7.18], [-7.22, 4.0, 7.28], [-3.28, 1.75, 7.75], [-2.95, 5.37, 7.81], [-0.78, 1.45, 8.01], [-1.68, 7.02, 7.99], [-5.55, 2.58, 9.02], [-4.36, 8.35, 8.97], [-6.71, 4.32, 9.32], [-6.91, 8.16, 9.48], [-3.62, 5.55, 9.81], [-0.7, 3.18, 10.12], [-0.92, 7.07, 10.3], [-3.23, 2.9, 10.55], [-2.04, 0.2, 10.58], [-5.77, 4.08, 11.62], [-6.96, 1.34, 11.66], [-4.69, 5.86, 11.89], [-4.44, 1.11, 12.04], [-7.54, 7.27, 12.38], [-3.11, 4.82, 12.71], [-2.85, 0.07, 12.86], [-0.58, 4.58, 13.09], [-1.77, 1.85, 13.13], [-5.54, 5.74, 14.16], [-4.35, 3.0, 14.2], [-6.62, 7.52, 14.43], [-6.88, 2.77, 14.58], [-3.77, 0.31, 14.92], [-0.66, 6.48, 15.25], [-0.92, 1.73, 15.4], [-3.19, 6.24, 15.63], [-2.0, 3.51, 15.67], [-5.77, 7.4, 16.7], [-6.96, 4.66, 16.74], [-4.69, 0.56, 16.97], [-4.44, 4.43, 17.12], [-7.54, 1.97, 17.46], [-3.11, 8.14, 17.79], [-2.85, 3.39, 17.94], [-0.58, 7.9, 18.17], [-1.77, 5.17, 18.21], [-5.54, 0.44, 19.24], [-4.35, 6.33, 19.28], [-6.62, 2.22, 19.51], [-6.88, 6.09, 19.66], [-3.77, 3.64, 20.0], [-0.66, 1.18, 20.33], [-0.92, 5.05, 20.48], [-3.17, 0.92, 20.73], [-1.96, 6.83, 20.72], [-5.81, 2.09, 21.79], [-6.95, 7.97, 21.76], [-4.66, 3.83, 22.06], [-4.44, 7.73, 22.22], [-7.22, 5.37, 22.45], [-3.13, 2.68, 22.81], [-2.91, 6.6, 23.03], [-0.64, 2.57, 23.47], [-1.73, 8.35, 23.33], [-5.42, 3.84, 24.4], [-4.57, 0.94, 24.32], [-6.71, 5.49, 24.5], [-7.05, 0.67, 24.86], [-3.44, 7.04, 25.07], [-0.79, 4.5, 25.38], [-1.41, 8.39, 25.48], [-3.17, 4.31, 25.94], [-2.37, 1.59, 25.68], [-13.63, 0.68, 6.78], [-14.43, 6.76, 6.66], [-12.61, 2.46, 6.89], [-12.11, 6.43, 7.18], [-14.77, 4.0, 7.28], [-10.82, 1.75, 7.75], [-10.5, 5.37, 7.81], [-8.33, 1.45, 8.01], [-9.22, 7.02, 7.99], [-13.09, 2.58, 9.02], [-11.9, 8.35, 8.97], [-14.25, 4.32, 9.32], [-14.46, 8.16, 9.48], [-11.16, 5.55, 9.81], [-8.25, 3.18, 10.12], [-8.46, 7.07, 10.3], [-10.78, 2.9, 10.55], [-9.58, 0.2, 10.58], [-13.32, 4.08, 11.62], [-14.5, 1.34, 11.66], [-12.24, 5.86, 11.89], [-11.98, 1.11, 12.04], [0.0, 7.27, 12.38], [-10.65, 4.82, 12.71], [-10.39, 0.07, 12.86], [-8.12, 4.58, 13.09], [-9.31, 1.85, 13.13], [-13.08, 5.74, 14.16], [-11.9, 3.0, 14.2], [-14.16, 7.52, 14.43], [-14.42, 2.77, 14.58], [-11.31, 0.31, 14.92], [-8.21, 6.48, 15.25], [-8.47, 1.73, 15.4], [-10.73, 6.24, 15.63], [-9.54, 3.51, 15.67], [-13.32, 7.4, 16.7], [-14.5, 4.66, 16.74], [-12.24, 0.56, 16.97], [-11.98, 4.43, 17.12], [0.0, 1.97, 17.46], [-10.65, 8.14, 17.79], [-10.39, 3.39, 17.94], [-8.12, 7.9, 18.17], [-9.31, 5.17, 18.21], [-13.08, 0.44, 19.24], [-11.9, 6.33, 19.28], [-14.16, 2.22, 19.51], [-14.42, 6.09, 19.66], [-11.31, 3.64, 20.0], [-8.21, 1.18, 20.33], [-8.47, 5.05, 20.48], [-10.74, 0.93, 20.73], [-9.5, 6.84, 20.74], [-13.38, 2.08, 21.79], [-14.54, 8.0, 21.81], [-12.27, 3.83, 22.06], [-11.98, 7.75, 22.26], [-15.08, 5.4, 22.64], [-10.72, 2.74, 22.89], [-10.43, 6.65, 23.07], [-8.12, 2.47, 23.28], [-9.22, 8.37, 23.36], [-13.11, 3.81, 24.3], [-12.17, 0.87, 24.38], [-14.28, 5.51, 24.62], [-14.64, 0.6, 24.83], [-10.96, 7.06, 25.1], [-8.41, 4.47, 24.81], [-8.87, 8.44, 25.52], [-10.68, 4.13, 25.53], [-10.0, 1.53, 25.8], [-3.36, 4.63, 44.52], [-0.84, 6.65, 43.56], [-0.84, 2.6, 43.57], [-3.36, 4.62, 42.4], [-0.85, 0.31, 40.88], [-3.36, 2.4, 39.78], [-3.36, 6.84, 39.77], [-0.85, 0.31, 38.76], [-3.36, 4.62, 37.1], [-0.85, 6.72, 36.05], [-0.85, 2.53, 36.05], [-3.36, 4.62, 35.0], [-0.85, 0.31, 33.34], [-3.29, 2.4, 32.26], [-3.43, 6.78, 32.1], [-0.81, 0.22, 31.22], [-2.69, 3.8, 29.13], [-0.52, 6.36, 28.71], [-0.11, 2.15, 27.92], [-3.82, 5.53, 28.78], [-8.38, 4.63, 44.52], [-5.87, 6.65, 43.56], [-5.87, 2.6, 43.57], [-8.39, 4.62, 42.4], [-5.88, 0.31, 40.88], [-8.39, 2.4, 39.78], [-8.39, 6.84, 39.77], [-5.88, 0.31, 38.76], [-8.39, 4.62, 37.1], [-5.88, 6.72, 36.05], [-5.88, 2.53, 36.05], [-8.39, 4.62, 35.0], [-5.88, 0.31, 33.34], [-8.42, 2.49, 32.35], [-8.38, 6.88, 32.39], [-5.94, 0.44, 31.23], [-8.22, 5.05, 29.7], [-6.22, 7.46, 28.23], [-5.91, 2.83, 28.6], [-8.27, 4.9, 27.59], [-13.41, 4.63, 44.52], [-10.9, 6.65, 43.56], [-10.9, 2.6, 43.57], [-13.41, 4.62, 42.4], [-10.9, 0.31, 40.88], [-13.42, 2.4, 39.78], [-13.41, 6.84, 39.77], [-10.91, 0.31, 38.76], [-13.42, 4.62, 37.1], [-10.91, 6.72, 36.05], [-10.91, 2.53, 36.05], [-13.42, 4.62, 35.0], [-10.91, 0.31, 33.34], [-13.45, 2.38, 32.32], [-13.37, 6.8, 32.35], [-10.89, 0.29, 31.25], [-12.95, 4.54, 29.74], [-10.87, 6.97, 28.42], [-10.34, 2.5, 28.81], [-12.92, 4.46, 27.65]], "largest_force_eV_per_A": 0.044}, "notes_on_the_results": {"warnings": ["The joined cell has rearranged, moving an atom of S in CsS by 1.6 Å, and another search could end elsewhere.", "The calculated cell of CsS differs in shape from its measured one by over 5%, so the fit and the strains may not be the real crystal's."]}, "run_times": ["structure search with the learned potential PET-MAD and D3 (204 atoms): 819 s on 16 vCPUs (AMD EPYC).", "r²SCAN+rVV10 potentials and edges of a bulk crystal in our DFT code, 2 runs (4 to 18 atoms): 5 to 12 s each on 16 vCPUs (AMD EPYC, Intel Xeon).", "HSE06 band edges of a bulk crystal in our DFT code (18 atoms): 12 s on 60 vCPUs (AMD EPYC).", "HSE06 band edges of a bulk crystal in our DFT code (4 atoms): 7 s on 16 vCPUs (AMD EPYC).", "r²SCAN+rVV10 relaxation of a slab in our DFT code, 3 runs (60 to 204 atoms): 76 to 745 s each on 16 vCPUs (AMD EPYC).", "r²SCAN+rVV10 single point of a slab in our DFT code (204 atoms): 598 s on 60 vCPUs (Intel Xeon).", "r²SCAN+rVV10 single point of a slab in our DFT code, 2 runs (60 to 144 atoms): 35 to 195 s each on 16 vCPUs (AMD EPYC)."]}